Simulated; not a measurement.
{"formula": "HfRuPtCu", "space_group": "Pmmm", "property": "plasma frequency and Fermi velocity", "method": {"name": "r²SCAN", "program": "The DFT code and BoltzTraP2 26.3.1", "known_error": "In our tests on 28 metals, its plasma frequencies missed the measured ones by 13% in the median and were mostly too high, most of all in the magnets Fe and FeSn, at 1.7 and 2.6 times the measured."}, "notes": ["BoltzTraP2 interpolated the bands from 544 irreducible k-points. The sums over the Fermi surface are at 300 K, without spin–orbit coupling. The plasma frequency is Drude's, unscreened. All electrons are taken to have one mean free path λ, which isn't calculated. Correlations that make electrons heavier are left out.", "These are the figures of the magnetic order that is given, and can change much with that order.", "The remaining notes are on the crystal's structure and ground state.", "The magnetic orders were compared without spin–orbit coupling, which is strong on Ru, and can change which is lowest."], "caution": "The crystal's structure or ground state is in some doubt; see the notes after the results.", "structure": {"cell": {"a": 3.682, "b": 3.946, "c": 4.12}, "sites": [["Hf", "1a", 0, 0, 0], ["Ru", "1f", 0.5, 0.5, 0], ["Pt", "1d", 0.5, 0, 0.5], ["Cu", "1g", 0, 0.5, 0.5]], "relaxed_in": "r²SCAN", "starting_structure": "a calculated one from the Alexandria database"}, "values": {"plasma_frequency_eV": 4.2, "rms_fermi_velocity_1e5_m_per_s": 3.68, "resistivity_times_mean_free_path_1e-16_ohm_m2": 11.6, "lowest_plasma_frequency_eV": 3.48, "highest_plasma_frequency_eV": 4.82, "resistivity_times_mean_free_path_along_best_axis_1e-16_ohm_m2": 9.06, "resistivity_times_mean_free_path_along_worst_axis_1e-16_ohm_m2": 16.1, "spin_polarisation_of_current_percent": -16}, "ground_state": {"method": "r²SCAN", "program": "dft", "energy_above_hull_meV_per_atom": 75, "magnetic_order": "ferromagnetic"}, "notes_on_the_results": {"notes": ["The plasma frequency is 4.82 eV along c, 4.20 along b and 3.48 along a, with a root mean square of 4.20.", "The resistivity times λ is 9.06 × 10⁻¹⁶ Ω m² along c, 11.7 along b and 16.1 along a, with a harmonic mean of 11.6.", "The mean plasma frequency is 2.73 eV for the majority spin and 3.20 eV for the minority spin, which add in squares. In these sums the two spins have 0.19 and 0.56 states per eV and atom, with root-mean-square velocities of 4.75 and 3.24 × 10⁵ m/s. With one relaxation time, the current's spin polarisation is 16%, in favour of the minority spin.", "The remaining notes are on the crystal's structure and ground state.", "DFT often gives a metal weak moments that the real one lacks, so this one's may not be real."]}, "run_times": {"this_property": ["r²SCAN single point with band energies, 3 runs (4 atoms, 3,432 k-points, spin-polarised): from 12 s (bands at 205 k-points) to 19 s (bands at 544 k-points) on 16 vCPUs, summing to 49 s.", "BoltzTraP2, band interpolation and Boltzmann transport, 2 runs (4 atoms, 10 bands): 12 s (205 irreducible k-points) and 12 s (544 irreducible k-points) on 4 vCPUs (AMD EPYC).", "Together these used 15 vCPU-minutes."]}}